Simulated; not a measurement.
{"formula": "SiSe2", "space_group": "I4/mcm", "property": "point defect", "of": {"defect": "Mn on Si's site"}, "method": {"name": "HSE06 supercell at one k-point, with the atoms held where r²SCAN+rVV10 left them after a search in PBEsol, and corrected for its size", "program": "VASP 6.6.1, with our DFT code for the band gap and the permittivities, and pydefect 0.10.1 for the correction", "known_error": "Twelve levels of V to Ni in five semiconductors, none an oxide or halide, lay 0.2 eV too near the valence band on average and up to 0.75."}, "notes": ["Charges from +3 to −3 were calculated, in a supercell of 48 atoms whose images lie 11.8 Å apart. There, at one mean-value k-point, away from Γ, VASP relaxed 32 defect structures with PBEsol, and then, with r²SCAN+rVV10, the best at each charge that the defect held. A relaxation stops, often at its first step in the second functional, once it is predicted to gain under 4 meV more in the first or 8 meV in the second, and that gain is counted. One that runs out of steps may have up to 50 meV left. The size correction (after Kumagai and Oba) uses a static permittivity of 4.2 to 9.0 by axis.", "VASP then ran HSE06 on four of the defect's structures and on the perfect cell, with the atoms held. Those are the states that were stable in r²SCAN or might become so, with any other spin that lay lowest in PBEsol but that neither of the two could hold, and the hybrid hasn't tested any other charge. The valence-band top is the perfect cell's highest level, moved by r²SCAN's step from its k-point to the true top, and the gap of 2.5 eV is HSE06's by our DFT code.", "Where Mn has a partly filled d or f shell, its levels are less sure, since its structures and spins come from semilocal functionals, and a hybrid too can misplace such a shell.", "Only the nearest neighbours are listed, so longer bonds may be left out.", "The remaining notes are on the crystal's structure and ground state.", "The gap in r²SCAN+rVV10 is typically 20 to 30% too narrow, by our tests."], "caution": "Some of these results are doubtful; see the notes after them.", "structure": {"cell": {"a": 7.822, "c": 5.91}, "sites": [["Si", "4b", 0, 0.5, 0.25], ["Se", "8h", 0.1573, 0.6573, 0]], "relaxed_in": "r²SCAN+rVV10", "starting_structure": "a calculated one from the Materials Project"}, "values": {"host_band_gap_eV": 2.5, "stable_charges": [0, -1, -2], "transition_levels": [{"charges": "0/-1", "above_valence_band_eV": 0.79, "below_conduction_band_eV": 1.71}, {"charges": "-1/-2", "above_valence_band_eV": 2.19, "below_conduction_band_eV": 0.31}]}, "ground_state": {"method": "r²SCAN+rVV10", "program": "our DFT code", "energy_above_hull_meV_per_atom": 30, "magnetic_order": "none"}, "notes_on_the_results": {"notes": ["As the Fermi level rises through the gap, the defect's charge goes from 0 to −1, then −2. (0/−1) lies 0.79 eV above the valence-band top and 1.71 eV below the conduction-band bottom. (−1/−2) lies 2.19 eV above the valence-band top and 0.31 eV below the conduction-band bottom. No positive state was found to be stable in the gap.", "Counting from the valence-band top, the study from r²SCAN+rVV10's energies, in the same gap, has (0/−1) at 1.10 eV; (−1/−2) at 2.38 eV.", "At a charge of 0, with three unpaired electrons and 84% of the atoms' spin on one Mn, it has 4 Se at 2.34 Å, where Si had 4 Se at 2.28 Å. At a charge of −1, with four unpaired electrons and 94% of the atoms' spin on one Mn, it has 4 Se at 2.41 Å, where Si had 4 Se at 2.28 Å. At a charge of −2, with five unpaired electrons and 97% of the atoms' spin on one Mn, it has 4 Se at 2.51 Å and 2 Si at 2.91 Å, where Si had 4 Se at 2.28 Å and 2 Si at 2.95 Å.", "In HSE06 some of the charge is in a band at a charge of +1, so that state is left out.", "HSE06 often makes so wide a gap too narrow, by a few tenths of an eV or, in the widest, by over 2 eV, so levels may lie further from one edge or both than is given, and one just inside the true gap may be missed.", "The remaining notes are on the crystal's structure and ground state.", "The crystal lies 30 meV per atom above another structure of this formula, one built by analogy with a form of SiS₂, in space group P2_1/c, whose strongest bonds, judged by their lengths, form layers."]}, "run_times": {"this_property": ["Our DFT code, r²SCAN single point, 2 runs (6 atoms): 5 s (45 k-points) and 7 s (256 k-points) on 4 vCPUs (AMD EPYC).", "Our DFT code, r²SCAN single point with band energies, 3 runs (6 atoms, 45 k-points): from 5 s (bands at 25 k-points) to 10 s (bands at 60 k-points) on 4 vCPUs (AMD EPYC), summing to 22 s.", "Our DFT code, HSE06 single point with band energies (6 atoms, 45 k-points, bands at 3 k-points): 19 s on 16 vCPUs (Intel Xeon).", "Our DFT code, r²SCAN single point with band energies (6 atoms, 5×5×5 k-mesh, bands at 4 k-points): 5 s on 4 vCPUs (Intel Xeon).", "Our DFT code, r²SCAN DFPT Γ-point phonons, permittivity and Born charges with their ground state (6 atoms, 96 k-points, further k-points of its own for the field's response): 21 s on 16 vCPUs (Intel Xeon).", "pydefect, finite-size charge corrections, 34 runs: 1 to 3 s each on 4 vCPUs, summing to 70 s.", "Its runs, timed or not, include those on the perfect crystal, and the semilocal search for the defect's structures."]}}